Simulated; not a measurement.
{"formula": "HfS2", "space_group": "P-3m1", "property": "a dopant's or impurity's charge states, levels and formation energy", "of": {"defect": "interstitial O"}, "series": ["Guests between the atoms in HfS2 (P-3m1)", "O between the atoms in different crystals"], "results": {"r²SCAN+rVV10": {"method": {"name": "r²SCAN+rVV10 supercell at one k-point, searched from several starting structures in PBEsol, with more supplied afterwards, corrected for its size, and set against HSE06's band edges, with the energies of the states that are stable or nearly so from a larger supercell of 108 atoms at four k-points", "program": "VASP 6.6.1 for the supercells and the alignment of the band edges, and our DFT code for the host's permittivities, gap in HSE06 and competing phases, with our own scripts for the search, the relaxations and the size correction", "known_error": "As it's run here, against 10 measured levels of interstitials (all in Si or Ge), this method was 0.08 eV off on average, or 7% of the gap (18% at worst), where guessing mid-gap is 27% off. Any that it didn't find in the gap (2) count as at its edge. That passed our mark. The tests of the method as it's run here weren't blind: the calculation, and our rules for which values count, were refined after results on those cases had been seen, though nothing was fitted to them. Formation energies were checked only for 8 interstitial 3d metals in Si, and were 0.43 eV (16%) from measured ones on average, and mostly too low.", "formation_energies": "They are VASP's, all raised by 0.20 eV, which is our DFT code's difference from it on single points at a charge of 0, each with its own elements. That is because VASP's PAW files here are lighter."}, "values": {"host_band_gap_in_HSE06_eV": 1.85, "stable_charges": [2, 0, -2], "further_charges_may_be_stable": true, "transition_levels": [{"charges": "+2/0", "above_valence_band_eV": 0.32, "below_conduction_band_eV": 1.54}, {"charges": "0/-2", "above_valence_band_eV": 1.43, "below_conduction_band_eV": 0.42}], "formation_energy_with_fermi_level_at_valence_band_top_eV": {"+2": 1.52, "+1": 1.91, "0": 2.15, "-2": 5.01}, "formation_energy_with_fermi_level_in_mid_gap_eV": 2.15, "growth_for_these_energies": {"favours_the_defect": "most", "chemical_potentials_from_elements_at_0_K_eV": {"O": -3.31}, "in_equilibrium_with": ["solid HfS₃ from the Materials Project", "solid HfOS from the Materials Project"]}}, "bader_charges": {"method": "Bader's partition of r²SCAN+rVV10's density in our DFT code, on VASP's structures and spins, in units of e. They are usually much smaller than formal charges.", "by_the_cell's_charge": {"+2": {"guest": -1.31, "nearest_neighbours": [{"element": "Hf", "count": 3, "mean_charge": 2.34, "in_the_perfect_crystal": 2.25}]}, "0": {"guest": -1.31, "nearest_neighbours": [{"element": "Hf", "count": 3, "mean_charge": 2.32, "in_the_perfect_crystal": 2.25}]}, "−2": {"guest": -1.17, "nearest_neighbours": [{"element": "Hf", "count": 2, "mean_charge": 2.29, "in_the_perfect_crystal": 2.25}]}}}, "second_code": {"method": "Our DFT code repeated the stable states in r²SCAN+rVV10 as single points on VASP's structures and spins, with its own PAW files and its own energies of the elements. It then searched each for a lower electronic state, with the spin free and the atoms held. The structures, the band edges, any change in a larger supercell and any hydrogen-like estimate are taken from the first calculation, so those aren't checked.", "levels_above_valence_band": {"(+2/0)": {"VASP_eV": 0.32, "dft_eV": 0.31, "difference_as_percent_of_the_gap": -0.4}, "(0/−2)": {"VASP_eV": 1.43, "dft_eV": 1.39, "difference_as_percent_of_the_gap": -2.1}}, "formation_energy_from_the_elements_in_mid_gap": {"dft_eV": -1.16, "difference_as_percent": 14.5}, "search_by_charge": {"+2": "It found no state more than 0.05 eV lower.", "0": "It found no state more than 0.05 eV lower.", "−2": "It found no state more than 0.05 eV lower."}}, "g0w0": {"method": "Our DFT code ran G₀W₀ from r²SCAN, without spin–orbit coupling, on the host's own cell, with a k-mesh of 5×5×3, and on the defect's closed shells, with the supercell's 54 sites and one k-point. A closed shell's quasiparticle gives the level with the atoms held, and our own code corrects that for the cell's size, taking its charge as a point. VASP's energy of the relaxation that follows is added where an electron leaves, and subtracted where one arrives. A level that takes several electrons at once is the mean of its steps. These levels weren't converged in the cell's size or checked against measurements, and a d or f level can depend strongly on the functional from which G₀W₀ starts.", "host's_gap_eV": 2.15, "levels": {"(+2/0)": {"r²SCAN+rVV10's_level_as_percent_of_HSE06's_gap": 17, "no_value_in_G₀W₀": "Some of the charge went to a band."}}}}, "HSE06": {"method": {"name": "HSE06 supercell at one k-point, with the atoms relaxed from where r²SCAN+rVV10 left them after a search in PBEsol, and from the structures that were supplied afterwards, and corrected for its size, with r²SCAN+rVV10's changes of energy in a larger supercell of 108 atoms at four k-points", "program": "Our DFT code, after the semilocal runs in VASP 6.6.1, with our own scripts for the search, the relaxations and the size correction", "known_error": "As it's run here, against 9 measured levels of interstitials (all in Si or Ge), this method was 0.13 eV off on average, or 12% of the gap (28% at worst), where guessing mid-gap is 26% off. Any that it didn't find in the gap (2) count as at its edge. That missed our pass mark, since it lacked over a fifth of the levels. It gave no value for 1 more. The tests of the method as it's run here weren't blind: the calculation, and our rules for which values count, were refined after results on those cases had been seen, though nothing was fitted to them."}, "values": {"host_band_gap_eV": 1.86, "stable_charges": [2, 0, -2], "further_charges_may_be_stable": true, "transition_levels": [{"charges": "+2/0", "above_valence_band_eV": 0.3, "below_conduction_band_eV": 1.56}, {"charges": "0/-2", "above_valence_band_eV": 1.52, "below_conduction_band_eV": 0.34}]}}, "DD-RSH-CAM": {"method": {"name": "DD-RSH-CAM supercell at one k-point, with the atoms relaxed from where r²SCAN+rVV10 left them after a search in PBEsol, and from the structures that were supplied afterwards, and corrected for its size, with r²SCAN+rVV10's changes of energy in a larger supercell of 108 atoms at four k-points", "program": "Our DFT code, after the semilocal runs in VASP 6.6.1, with our own scripts for the search, the relaxations and the size correction", "known_error": "As it's run here, against 9 measured levels of interstitials (all in Si or Ge), this method was 0.23 eV off on average, or 20% of the gap (54% at worst), and mostly too high, where guessing mid-gap is 26% off. Any that it didn't find in the gap (2) count as at its edge. That missed our pass mark, since it lacked over a fifth of the levels. It gave no value for 1 more. The tests of the method as it's run here weren't blind: the calculation, and our rules for which values count, were refined after results on those cases had been seen, though nothing was fitted to them."}, "values": {"host_band_gap_eV": 2.07, "stable_charges": [2, 0, -2], "further_charges_may_be_stable": true, "transition_levels": [{"charges": "+2/0", "above_valence_band_eV": 0.43, "below_conduction_band_eV": 1.64}, {"charges": "0/-2", "above_valence_band_eV": 1.68, "below_conduction_band_eV": 0.39}]}}}, "formation_energy_from_the_elements_in_mid_gap": {"about": "The guest comes from its element at 0 K, and any atom that it replaces returns to its own, so no compound limits their chemical potentials. The Fermi level is in the middle of HSE06's gap, and each method has its own lowest charge there. The elements have r²SCAN's structures and magnetic orders in each method, but for weak moments and moves worth under 0.05 eV, and any change that r²SCAN found in a larger supercell is added in each. Unless it's noted otherwise, the r²SCAN and rev-vdW-DF2 values are VASP's, shifted by our DFT code's difference from it on single points in r²SCAN. The HSE06 value comes from the same code and supercells as its levels, with no dispersion forces. The rev-vdW-DF2 value comes from single points in VASP on r²SCAN's structures and spins, at each charge within 0.5 eV of the lowest in r²SCAN. HSE06's and rev-vdW-DF2's formation energies haven't been checked against measurements.", "r²SCAN+rVV10": {"program": "VASP, shifted towards our DFT code", "charge": 0, "energy_eV": -1.16}, "HSE06": {"program": "our DFT code", "charge": 0, "energy_eV": -0.94, "by_charge_with_fermi_level_at_valence_band_top_eV": {"+2": -1.55, "0": -0.94, "−2": 2.11}}, "rev-vdW-DF2": {"program": "VASP, shifted towards our DFT code", "charge": 0, "energy_eV": -1.32}, "agreement": {"on_the_sign": "they agree", "spread_eV": 0.38, "spread_as_percent_of_the_mean_size": 33}}, "explaining_quantities": {"about": "These are for the first supercell, and the charges that came out stable, except those whose energy is only an estimate. Each functional relaxes from the last one's structure, and stops once it's predicted to gain under 8 meV more (16 in r²SCAN, after its first step), so distances may be a few hundredths of an Å off its own minimum, or still the last one's. One k-point can split bonds that should be equal, by as much as 6% for a soft centre in a narrow gap, and so a splitting of that size doesn't show a real distortion. A guest's move off its site may be false too. Orbitals are Kohn–Sham ones at the supercell's one k-point, which misses the band edges, and count from that functional's own valence-band top with no correction for the cell's charge, so they aren't transition levels. The nearest atoms needn't all be bonded.", "host_band_edges_on_r²SCAN+rVV10's_structure_with_the_mean_potentials_aligned": {"r²SCAN+rVV10": {"valence_band_top_eV": 0.0, "conduction_band_bottom_eV": 1.35}, "HSE06": {"valence_band_top_eV": -0.3, "conduction_band_bottom_eV": 1.56}}, "host_static_permittivity_in_r²SCAN_principal_values": [5.4, 35.5, 35.5], "r²SCAN+rVV10": {"moments_and_shares": "within VASP's atomic spheres", "by_charge": {"+2": {"nearest_atoms_Å": {"Hf": [2.06, 2.07, 2.09], "S": [3.01]}, "largest_move_of_a_host_atom_Å": 2.46, "the_cell's_moment_μB": 0, "highest_filled_orbital": {"eV": -0.24, "percent_on_the_guest": 0}, "lowest_empty_orbital": {"eV": 1.19, "percent_on_the_guest": 0}}, "0": {"nearest_atoms_Å": {"Hf": [2.05, 2.08, 2.14], "S": [2.86]}, "largest_move_of_a_host_atom_Å": 2.51, "the_cell's_moment_μB": 0, "highest_filled_orbital": {"eV": -0.17, "percent_on_the_guest": 0}, "lowest_empty_orbital": {"eV": 1.57, "percent_on_the_guest": 0}}, "-2": {"nearest_atoms_Å": {"Hf": [1.96, 1.96], "S": [2.8, 2.81]}, "largest_move_of_a_host_atom_Å": 0.98, "the_cell's_moment_μB": 0, "highest_filled_orbital": {"eV": -0.21, "percent_on_the_guest": 1}, "lowest_empty_orbital": {"eV": 1.67, "percent_on_the_guest": 0}}}}, "HSE06": {"moments_and_shares": "Hirshfeld's and Voronoi's, in our DFT code", "by_charge": {"+2": {"nearest_atoms_Å": {"Hf": [2.07, 2.08, 2.09], "S": [3.02]}, "largest_move_of_a_host_atom_Å": 2.46, "the_cell's_moment_μB": 0, "highest_filled_orbital": {"eV": -0.26, "percent_on_the_guest": 0}, "lowest_empty_orbital": {"eV": 1.82, "percent_on_the_guest": 0}}, "0": {"nearest_atoms_Å": {"Hf": [2.06, 2.08, 2.14], "S": [2.86]}, "largest_move_of_a_host_atom_Å": 2.52, "the_cell's_moment_μB": 0, "highest_filled_orbital": {"eV": -0.2, "percent_on_the_guest": 0}, "lowest_empty_orbital": {"eV": 2.1, "percent_on_the_guest": 0}}, "-2": {"nearest_atoms_Å": {"Hf": [1.96, 1.96], "S": [2.82, 2.82]}, "largest_move_of_a_host_atom_Å": 0.99, "the_cell's_moment_μB": 0, "highest_filled_orbital": {"eV": -0.22, "percent_on_the_guest": 1}, "lowest_empty_orbital": {"eV": 2.22, "percent_on_the_guest": 0}}}}, "DD-RSH-CAM": {"moments_and_shares": "Hirshfeld's and Voronoi's, in our DFT code", "by_charge": {"+2": {"nearest_atoms_Å": {"Hf": [2.06, 2.07, 2.08], "S": [3.01]}, "largest_move_of_a_host_atom_Å": 2.47, "the_cell's_moment_μB": 0, "highest_filled_orbital": {"eV": -0.26, "percent_on_the_guest": 0}, "lowest_empty_orbital": {"eV": 2.05, "percent_on_the_guest": 0}}, "0": {"nearest_atoms_Å": {"Hf": [2.05, 2.07, 2.13], "S": [2.86]}, "largest_move_of_a_host_atom_Å": 2.51, "the_cell's_moment_μB": 0, "highest_filled_orbital": {"eV": -0.2, "percent_on_the_guest": 0}, "lowest_empty_orbital": {"eV": 2.31, "percent_on_the_guest": 0}}, "-2": {"nearest_atoms_Å": {"Hf": [1.94, 1.94], "S": [2.82, 2.82]}, "largest_move_of_a_host_atom_Å": 1.0, "the_cell's_moment_μB": 0, "highest_filled_orbital": {"eV": -0.23, "percent_on_the_guest": 0}, "lowest_empty_orbital": {"eV": 2.43, "percent_on_the_guest": 0}}}}}, "structure": {"host": {"relaxed_in": "r²SCAN+rVV10", "relaxed_by": "our DFT code", "cell": {"a": 3.63, "c": 5.88}, "sites": [["Hf", "1a", 0, 0, 0], ["S", "2d", "1/3", "2/3", 0.2446]], "starting_structure": "a calculated one from the Materials Project"}, "defect_in_r²SCAN+rVV10": {"supercell_vectors_Å": [[10.891, 0.0, 0.0], [5.446, 9.432, 0.0], [0.0, 0.0, 11.76]], "the_16_nearest_atoms_from_the_guest_by_charge_Å": {"+2": [["Hf", 1.67, 1.02, -0.65], ["Hf", -1.69, 1.01, -0.64], ["Hf", -0.01, -1.97, -0.7], ["S", 1.84, -1.04, -2.15], ["S", -0.08, 2.18, -2.12], ["S", -1.92, -1.02, -2.13], ["S", -2.29, 0.57, 2.11], ["S", 1.71, -3.07, 0.77], ["S", 3.52, 0.06, 0.78], ["S", -1.85, -3.03, 0.77], ["S", 1.72, 3.13, 0.8], ["S", -1.89, 3.14, 0.77], ["S", -3.77, -0.06, 0.83], ["S", 1.48, -0.78, 3.77], ["Hf", 3.57, -2.06, -0.62], ["Hf", -0.08, 4.22, -0.61]], "0": [["Hf", -1.66, 1.01, -0.67], ["Hf", 0.06, -1.98, -0.63], ["Hf", 1.69, 1.07, -0.77], ["S", 2.56, -0.15, 1.25], ["S", -1.8, -1.11, -2.12], ["S", 2.02, -1.1, -2.02], ["S", 0.0, 2.22, -2.14], ["S", -3.44, 0.02, 0.79], ["S", -1.73, 3.08, 0.8], ["S", -1.7, -3.11, 0.83], ["S", 1.88, 3.09, 0.78], ["S", 1.76, -3.19, 0.88], ["Hf", -3.54, -2.1, -0.61], ["Hf", 3.68, -1.93, -0.26], ["Hf", 0.05, 4.27, -0.56], ["S", 0.09, 1.95, 3.93]], "-2": [["Hf", 0.01, 0.0, 1.96], ["Hf", 0.0, 0.0, -1.96], ["S", -2.11, 1.22, 1.38], ["S", 2.12, -1.22, -1.38], ["S", -2.12, -1.22, -1.37], ["S", 0.0, 2.45, -1.37], ["S", 2.13, 1.22, 1.37], ["S", 0.01, -2.45, 1.38], ["S", 0.01, 1.88, 4.07], ["S", -1.64, 0.94, -4.07], ["S", -0.01, -1.89, -4.07], ["S", -3.66, -2.12, 1.53], ["S", 3.66, 2.12, -1.53], ["S", 1.65, -0.94, 4.08], ["S", 0.0, 4.23, 1.54], ["S", 0.0, -4.23, -1.54]]}}}, "notes": {"on all the methods": ["Charges from +2 to −2 were calculated, in a supercell of 54 atoms whose images lie 10.9 Å apart. There, at one mean-value k-point, away from Γ, VASP relaxed 37 defect structures with PBEsol, and then, with r²SCAN+rVV10, the best at each charge that the defect held. A relaxation stops, often at its first step in the second functional, once it is predicted to gain under 4 meV more in the first or 8 meV in the second (16 after its first step), and that gain is counted. One that runs out of steps may have up to 50 meV left. The size correction (after Kumagai and Oba) uses a static permittivity of 5 to 36 by axis. Of the structures in PBEsol, 24 began from random places, at charges of 0 and −2, and seven of these came to no usable end. Where PBEsol left other forms near the best there, the lowest few were relaxed in r²SCAN+rVV10 too. Last, two in PBEsol began from the best structure of a nearby charge. That stage found no clearly lower state that is counted. After all that, three more structures were supplied, since other runs of ours suggested a lower state or a further stable charge. At +2, +1 and 0 there were three that we had reached by relaxations, at this charge or others, from a starting structure with the guest in a host atom's place and that atom beside it. Each was relaxed in r²SCAN+rVV10 in the first supercell and, if it was sound there, in the larger one, which decides. That lowered r²SCAN+rVV10's own state by 0.16 eV at 0. At +2 and +1 it gave the only state that the defect holds by itself in r²SCAN+rVV10. This study's search in PBEsol hadn't reached +2 and +1. Each form that we had reached so was also tried in PBEsol at any nearby charge where it seemed promising, and only the best were supplied.", "But for what was supplied, only its likeliest places and some random ones were calculated, so a lower one may have been missed.", "A guest that takes a host atom's site, and leaves that atom between the others, can count as this defect too, but the search often misses such forms. The values aren't compared with those of the two as separate defects, which may cost less.", "At a charge of 0 and +2 it has pushed one S so far that it may have taken that atom's site, and left that atom as the interstitial. The two may then cost less apart.", "Only the nearest neighbours are listed, so longer bonds may be left out.", "Every value leaves out spin–orbit coupling, which in r²SCAN+rVV10 hardly changes the host's gap.", "The host was relaxed with its symmetry kept. On a coarser k-mesh that both codes took, VASP's gap with the supercell's PAW files differs from our DFT code's in HSE06 by −0.019 eV (−1.0%), and in DD-RSH-CAM by −0.070 eV (−3.4%). The conduction-band bottom is set by our DFT code's gap, so depths below it from VASP's cells would change by as much against VASP's own.", "DD-RSH-CAM's share of exact exchange comes from the electronic permittivity in r²SCAN, and wasn't made self-consistent. Fitted to the screening in the random-phase approximation on r²SCAN's bands, its inverse range is 1.31 Å⁻¹.", "The search can still miss a lower structure. In 91 settled defects of a random sample, twelve further random starting structures at each charge that they held lowered the least energy at some Fermi level by over 0.1 eV in 11, in r²SCAN's first supercell. The median of those falls was 0.4 eV (17% of the gap), and the largest 1.9 eV. Counting unstable charges too, 27 of 424 states fell by over 0.1 eV. This record's values include no such further random structures.", "To scale any error here, 0.1 eV is 5.4% of this crystal's gap in HSE06. The tests and other runs of ours that the methods' notes cite mostly used earlier builds of the programs."], "on r²SCAN+rVV10": ["Unless it is said below, a deep level stays put while those edges move, so its depth changes by that edge's shift.", "With r²SCAN+rVV10, VASP also relaxed the states that are stable or nearly so in a larger supercell, of 108 atoms whose images lie 13.9 Å apart, and corrected them likewise. That changed their energies by +0.57 eV at +2, +0.10 eV at +1, +0.05 eV at 0 and +0.36 eV at −2. In that cell they and the perfect crystal were last relaxed with four k-points in place of one, which by itself changed their energies by up to 0.02 eV. The results include those changes, while the structures and the relaxation that follows a capture are the first cell's. Any other charge takes the change of the nearest one that was repeated. Counting from the valence-band top, the first cell alone gave (+2/0) at 0.58 eV; (0/−2) at 1.28 eV. A still larger cell might move (+2/0) and (0/−2) by up to as much again, either way.", "The level (+2/0) takes more than one electron at once, but there the charge +1 lies 0.07 eV higher, so near that a negative U isn't shown. The level (0/−2) takes more than one electron at once, and there the charge −1 lies at most 0.42 eV higher (which is what a free electron adds to the charge of 0), so the size of any negative U isn't known.", "At a charge of −2, it has 2 Hf at 1.96 Å, and 2 Hf atoms have moved 1.0 Å towards it. At a charge of 0, it has 3 Hf at 2.05 to 2.14 Å, and one S atom has moved 2.5 Å away from it, and two S have formed a bond of 2.05 Å. At a charge of +2, it has 3 Hf at 2.06 to 2.09 Å, and one S atom has moved 2.5 Å away from it, and two S have formed a bond of 2.05 Å.", "From its element at 0 K, whatever else that would form, it costs 3.31 eV less.", "At a charge of +2 the defect can capture an electron from the conduction-band bottom, which frees 1.47 eV. Its luminescence isn't settled, since in one parabola the forces would account for under half of the relaxation within the cell (as where a bond forms or breaks, or more rarely where one k-point sets the two states' unlike orientations apart in energy). The atoms then move, by 16.0 amu^½ Å in mass-weighted distance. Any error in HSE06's gap passes into these energies. This capture is at the level (+2/+1), 0.39 eV above the valence-band top and 1.47 eV below the conduction-band bottom. That isn't among the levels above, since the state at a charge of +1 misses being stable by 0.07 eV where it comes nearest. In that state, with one unpaired electron and 42% of the atoms' spin on one S, it has 3 Hf at 2.08 to 2.11 Å, and one S atom has moved 2.4 Å away from it, and two S have formed a bond of 2.00 Å.", "The study stops at a charge of +2, though the defect may have more electrons to lose. So a level may be missing, and the formation energy too high where the Fermi level is low.", "O₂ is taken as no richer than at 1000 K and 1 bar, and all else is at 0 K.", "The chemical potentials rest on energies at 0 K in r²SCAN+rVV10, by our DFT code, of the elements, the host and any competing phases, each relaxed within its symmetry and searched for lower magnetic states in small cells. Those phases were picked from lists of known and predicted crystals by earlier calculations and learned potentials' estimates, so one may have been missed. Unmeasured cells that seem to be only the host with a little of the guest weren't counted."], "on HSE06": ["Our DFT code then relaxed the perfect cell and five of the defect's structures in HSE06, on the same lattice but without dispersion forces. The perfect cell's atoms moved by up to 0.01 Å, which gained 0.01 eV, and the defect's structures were given the same moves beforehand. The valence-band top and the gap of 1.86 eV are HSE06's by our DFT code for the crystal's own cell, whose atoms were relaxed likewise, but on a k-mesh and with its symmetry kept. That widened the gap by 0.01 eV.", "At each structure's end our DFT code searched for a lower electronic state, with the net spin free. The atoms were held in that search, so it can miss a state that is lower only once they have moved. For the states that count it found none more than 0.03 eV lower.", "Last, this hybrid relaxed the defect straight from each supplied structure. At +2, +1 and 0 that gave the state that counts, whose gain on relaxing is from there.", "With r²SCAN+rVV10, VASP also relaxed the states that are stable or nearly so in a larger supercell, of 108 atoms whose images lie 13.9 Å apart, and corrected them likewise. That changed their energies by +0.57 eV at +2, +0.10 eV at +1, +0.05 eV at 0 and +0.36 eV at −2. In that cell they and the perfect crystal were last relaxed with four k-points in place of one, which by itself changed their energies by up to 0.02 eV. HSE06 wasn't run in that cell, and its energies at those charges are given the same changes. A still larger cell might move a level by up to as much again, either way. Any other charge takes the change of the nearest one that was repeated.", "As the Fermi level rises through the gap, the defect's charge goes from +2 to 0, then −2. (+2/0) lies 0.30 eV above the valence-band top and 1.56 eV below the conduction-band bottom. It takes more than one electron at once (negative U), and there the charge +1 lies 0.18 eV higher. (0/−2) lies 1.52 eV above the valence-band top and 0.34 eV below the conduction-band bottom. It takes more than one electron at once, and there the charge −1 lies at most 0.34 eV higher (which is what a free electron adds to the charge of 0), so the size of any negative U isn't known.", "Counting from the valence-band top, the study from r²SCAN+rVV10's energies, in HSE06's gap of 1.85 eV on r²SCAN's structure, has (+2/0) at 0.31 eV; (0/−2) at 1.43 eV.", "At a charge of −2, it has 2 Hf at 1.96 Å, and 2 Hf atoms have moved 1.0 Å towards it. At a charge of 0, it has 3 Hf at 2.06 to 2.14 Å, and one S atom has moved 2.5 Å away from it, and two S have formed a bond of 2.05 Å. At a charge of +2, it has 3 Hf at 2.07 to 2.09 Å, and one S atom has moved 2.5 Å away from it, and two S have formed a bond of 2.05 Å.", "The defect's own relaxation in HSE06 gained 0.03 eV at +2, 0.02 eV at +1, 0.02 eV at 0 and 0.02 eV at −2.", "The following capture's numbers are only for information, and aren't settled, since one of its two states isn't counted as stable. At a charge of +2 the defect can capture an electron from the conduction-band bottom, which frees 1.38 eV. Its luminescence isn't settled, since in one parabola the forces would account for under half of the relaxation within the cell (as where a bond forms or breaks, or more rarely where one k-point sets the two states' unlike orientations apart in energy), so these numbers are only for information. The atoms then move, by 16.2 amu^½ Å in mass-weighted distance, and give 0.93 eV to phonons, so the emission peaks at 0.45 eV. Of that relaxation, 0.11 eV is the correction for the cell's size, mostly for the ions' polarisation beyond it. The motion and its forces are only those within the cell. By the forces that set off that motion, the phonons' mean energy is 25 meV, and so the Huang–Rhys factor is 38. That makes the band 0.36 eV wide at half its height in the cold, and 0.53 eV at 300 K. The two states' parabolas cross 0.06 eV up, which is the classical barrier to capture without light. Any error in HSE06's gap passes into these energies. This capture is at the level (+2/+1), 0.48 eV above the valence-band top and 1.38 eV below the conduction-band bottom. That isn't among the levels above, since the state at a charge of +1 misses being stable by 0.18 eV where it comes nearest. In that state, with one unpaired electron and 41% of the atoms' spin on one S, it has 3 Hf at 2.08 to 2.11 Å, and one S atom has moved 2.4 Å away from it, and two S have formed a bond of 2.00 Å.", "The study stops at a charge of +2, though the defect may have more electrons to lose. So a level may be missing where the Fermi level is low."], "on DD-RSH-CAM": ["Our DFT code then relaxed the perfect cell and five of the defect's structures in DD-RSH-CAM, on the same lattice but without dispersion forces. The perfect cell's atoms moved by up to 0.01 Å, which gained 0.02 eV, and the defect's structures were given the same moves beforehand. The valence-band top and the gap of 2.07 eV are DD-RSH-CAM's by our DFT code for the crystal's own cell, whose atoms were relaxed likewise, but on a k-mesh and with its symmetry kept. That hardly changed the gap. DD-RSH-CAM's share of exact exchange falls from 100% at short range to 13% at long range, which is the inverse of the crystal's electronic permittivity, and is half way between at 0.4 Å. Where a band edge is made of d levels whose shell isn't full, DD-RSH-CAM's gap can be far too wide: by 1 to 3 eV in the monoxides from MnO to NiO (Liu et al., 2020, J. Phys.: Condens. Matter 32, 015502). In our tests it is 0.7 eV too wide in TiO₂, whose shell is empty, and in LiCoO₂, whose cobalt has no moment, it is 6.5 eV where HSE06 gives 4.2.", "At each structure's end our DFT code searched for a lower electronic state, with the net spin free. The atoms were held in that search, so it can miss a state that is lower only once they have moved. For the states that count it found none more than 0.03 eV lower.", "Last, this hybrid relaxed the defect straight from each supplied structure. At +2, +1 and 0 that gave the state that counts, whose gain on relaxing is from there.", "With r²SCAN+rVV10, VASP also relaxed the states that are stable or nearly so in a larger supercell, of 108 atoms whose images lie 13.9 Å apart, and corrected them likewise. That changed their energies by +0.57 eV at +2, +0.10 eV at +1, +0.05 eV at 0 and +0.36 eV at −2. In that cell they and the perfect crystal were last relaxed with four k-points in place of one, which by itself changed their energies by up to 0.02 eV. DD-RSH-CAM wasn't run in that cell, and its energies at those charges are given the same changes. A still larger cell might move a level by up to as much again, either way. Any other charge takes the change of the nearest one that was repeated.", "As the Fermi level rises through the gap, the defect's charge goes from +2 to 0, then −2. (+2/0) lies 0.43 eV above the valence-band top and 1.64 eV below the conduction-band bottom. It takes more than one electron at once (negative U), and there the charge +1 lies 0.18 eV higher. (0/−2) lies 1.68 eV above the valence-band top and 0.39 eV below the conduction-band bottom. It takes more than one electron at once, and there the charge −1 lies at most 0.39 eV higher (which is what a free electron adds to the charge of 0), so the size of any negative U isn't known.", "Counting from the valence-band top, the study from r²SCAN+rVV10's energies, in HSE06's gap of 1.9 eV, has (+2/0) at 0.31 eV; (0/−2) at 1.43 eV. That puts (+2/0) 1.54 eV and (0/−2) 0.42 eV below HSE06's conduction-band bottom.", "At a charge of −2, it has 2 Hf at 1.94 Å, and 2 Hf atoms have moved 1.0 Å towards it. At a charge of 0, it has 3 Hf at 2.05 to 2.13 Å, and one S atom has moved 2.5 Å away from it, and two S have formed a bond of 2.05 Å. At a charge of +2, it has 3 Hf at 2.06 to 2.08 Å, and one S atom has moved 2.5 Å away from it, and two S have formed a bond of 2.05 Å.", "The defect's own relaxation in DD-RSH-CAM gained 0.03 eV at +2, 0.02 eV at +1, 0.02 eV at 0 and 0.02 eV at −2.", "The following capture's numbers are only for information, and aren't settled, since one of its two states isn't counted as stable. At a charge of +2 the defect can capture an electron from the conduction-band bottom, which frees 1.46 eV. Its luminescence isn't settled, since in one parabola the forces would account for under half of the relaxation within the cell (as where a bond forms or breaks, or more rarely where one k-point sets the two states' unlike orientations apart in energy), so these numbers are only for information. The atoms then move, by 16.3 amu^½ Å in mass-weighted distance, and give 0.92 eV to phonons, so the emission peaks at 0.55 eV. Of that relaxation, 0.11 eV is the correction for the cell's size, mostly for the ions' polarisation beyond it. The motion and its forces are only those within the cell. By the forces that set off that motion, the phonons' mean energy is 24 meV, and so the Huang–Rhys factor is 39. That makes the band 0.35 eV wide at half its height in the cold, and 0.53 eV at 300 K. The two states' parabolas cross 0.08 eV up, which is the classical barrier to capture without light. Any error in DD-RSH-CAM's gap passes into these energies. This capture is at the level (+2/+1), 0.61 eV above the valence-band top and 1.46 eV below the conduction-band bottom. That isn't among the levels above, since the state at a charge of +1 misses being stable by 0.18 eV where it comes nearest. In that state, with one unpaired electron and 42% of the atoms' spin on one S, it has 3 Hf at 2.07 to 2.10 Å, and one S atom has moved 2.4 Å away from it, and two S have formed a bond of 2.00 Å.", "The study stops at a charge of +2, though the defect may have more electrons to lose. So a level may be missing where the Fermi level is low."]}, "run_times": ["HSE06 single point, with a search for lower states, in our DFT code (54 atoms): 1,807 s on 8 vCPUs (Intel Xeon).", "HSE06 relaxation, with a search for lower states, in our DFT code, 3 runs (54 to 55 atoms): 775 to 2,999 s each on 8 vCPUs (Intel Xeon).", "HSE06 band edges of the host in our DFT code, 2 runs (3 atoms): 13 to 27 s each on 16 vCPUs (AMD EPYC, Intel Xeon).", "HSE06 relaxation of the host's own cell in our DFT code (3 atoms): 13 s on 8 vCPUs (Intel Xeon).", "DD-RSH-CAM single point, with a search for lower states, in our DFT code (54 atoms): 2,015 s on 8 vCPUs (Intel Xeon).", "DD-RSH-CAM relaxation, with a search for lower states, in our DFT code, 3 runs (54 to 55 atoms): 1,211 to 5,627 s each on 8 vCPUs (AMD EPYC, Intel Xeon).", "DD-RSH-CAM band edges of the host in our DFT code, 2 runs (3 atoms): 23 to 42 s each on 16 vCPUs (AMD EPYC, Intel Xeon).", "DD-RSH-CAM relaxation of the host's own cell in our DFT code (3 atoms): 11 s on 8 vCPUs (AMD EPYC).", "HSE06 relaxation, with a search for lower states, in our DFT code, 4 runs (55 atoms): 21 to 27 s each on one H100.", "HSE06 single point, with a search for lower states, in our DFT code (55 atoms): 19 s on one H100.", "DD-RSH-CAM relaxation, with a search for lower states, in our DFT code, 4 runs (55 atoms): 31 to 38 s each on one H100.", "DD-RSH-CAM single point, with a search for lower states, in our DFT code (55 atoms): 29 s on one H100.", "HSE06 single point of a reference in our DFT code (2 atoms): 10 s on 8 vCPUs (AMD EPYC).", "r²SCAN+rVV10 single point, with a search for lower states, in our DFT code, 4 runs (54 to 55 atoms): 53 to 75 s each on 8 vCPUs (AMD EPYC, Intel Xeon).", "r²SCAN+rVV10 single point of a reference in our DFT code (2 atoms): 19 s on 8 vCPUs (AMD EPYC).", "G₀W₀ of the host in our DFT code (3 atoms): 21 s on 16 vCPUs (AMD EPYC 9755).", "G₀W₀ of a doped supercell in our DFT code, 2 runs (55 atoms): 86 to 157 s each on 16 vCPUs (AMD EPYC, AMD EPYC 9755)."]}